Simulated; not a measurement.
{"formula": "Ba2V3O9", "space_group": "P2_1", "property": "magnetic ground state among collinear orders", "method": {"name": "r²SCAN+U (U = 1 eV on V)", "program": "dft", "known_error": "On oxides and halides with a U in our tests, it told rightly whether a magnet has a net moment or is an antiferromagnet in 158 of 184, missed measured ordered moments by 0.3 μB on average, and gave an order to 10 of 11 that really have none."}, "notes": ["The moments are spins alone, and a site's is that within a sphere whose radius is about 0.4 of its atom's shortest bond.", "A label such as V3 counts that element's sites, in the structure's order.", "A U can give moments to a compound with one d electron that really has none, as it does the metal SrVO₃, and VO₂, whose ions really pair."], "caution": "Some of these results are doubtful; see the notes after them.", "values": {"magnetic_order": "antiferromagnetic", "kind_of_order_is_decided_in_this_method": true, "net_moment_μB_per_formula_unit": 0.0, "site_moments_μB": {"V3": [0.72, -0.72], "O6": [0.08, -0.08]}, "list_of_orders": [{"order": "the ground state's order (spins opposed in all of the V3–V3 pairs at 2.96 Å, none at 8.34 Å and none at 9.36 Å)", "energy_meV_per_magnetic_atom": -2.4}, {"order": "spins opposed in all of the V3–V3 pairs at 2.96 Å, all at 8.34 Å and all at 9.36 Å", "energy_meV_per_magnetic_atom": -2.4}, {"order": "spins opposed in all of the V3–V3 pairs at 2.96 Å, all at 8.34 Å and none at 9.36 Å", "energy_meV_per_magnetic_atom": -2.4}, {"order": "spins opposed in all of the V3–V3 pairs at 2.96 Å, none at 8.34 Å and all at 9.36 Å", "energy_meV_per_magnetic_atom": -2.4}, {"order": "parallel spins", "energy_meV_per_magnetic_atom": 0}]}, "structure": {"cell": {"a": 8.341, "b": 5.884, "c": 9.365, "beta": 114.53}, "sites": [["Ba", "2a", 0.2041, 0, 0.0904], ["Ba", "2a", 0.2041, 0.5313, 0.7327], ["V", "2a", 0.0832, 0.5011, 0.309], ["V", "2a", 0.486, 0.506, 0.1828], ["V", "2a", 0.4772, 0.2287, 0.4909], ["O", "2a", 0.0093, 0.7383, 0.2004], ["O", "2a", 0.0178, 0.2816, 0.1811], ["O", "2a", 0.0169, 0.9645, 0.5716], ["O", "2a", 0.2767, 0.5127, 0.049], ["O", "2a", 0.3223, 0.5054, 0.4252], ["O", "2a", 0.3397, 0.0112, 0.4253], ["O", "2a", 0.3792, 0.99, 0.9078], ["O", "2a", 0.4821, 0.7604, 0.702], ["O", "2a", 0.474, 0.2535, 0.7019]], "relaxed_in": "r²SCAN+U (U = 1 eV on V)", "starting_structure": "a measured one from the Crystallography Open Database"}, "ground_state": {"method": "r²SCAN+U", "program": "dft", "energy_above_hull_meV_per_atom": 0}, "notes_on_the_results": {"notes": ["By their coarse meshes of k-points, the list's energies can be several meV off.", "Spins are opposed in all of the V3–V3 pairs at 2.96 Å. The spins form alternating (010) layers, 2.9 Å apart.", "This is the lowest state found from 13 collinear starts. The list's distances and energies, per magnetic atom, are from rougher runs with fewer k-points, on the structure relaxed from parallel spins. With the full k-points, and relaxed only where that promised a gain, this state lies 2.4 meV per magnetic atom below parallel spins. In rougher runs, whose k-points may differ, another magnetic order has nearly the lowest one's energy, and a gap in r²SCAN+U that is about 0.4 eV narrower. The list leaves out further states, from −1.3 up. The atoms that count as magnetic here are 1/3 of the V.", "The electrons with a U may settle in several states, and this is the lowest that a search found in this cell."]}}